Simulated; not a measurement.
{"material": "amorphous SiO₂/largely crystalline HfO₂ with an oxide layer of 50% Al and 50% Sn", "family": "dipole layers between amorphous silica and largely crystalline hafnia", "design": {"dopant": "Al", "codopant": "Sn", "share": 50}, "added_cations_1e14_per_cm2": {"Al": 3.63, "Sn": 3.63}, "method": "Learned potentials made this structure. NEP89 quenched the two films, and PET-MAD relaxed them, and then, with every mass set to 25 u, melted the middle of the stack at 5000 K, held it at 3200 K for 4.5 ps, cooled it to 1400 K in 9 ps and then to 100 K, and relaxed it. r²SCAN at 500 eV (PAW, Γ point, dipole correction) then relaxed it for up to 12 steps, towards 0.12 eV/Å. Atoms tagged 0 stayed where the potentials put them, and those tagged 2 moved as one body. The undoped stacks' and crystalline oxides' values were calculated beforehand in the DFT code, with the same PAW files. A threshold shift is the vacuum step of a blank, which is the same stack with a layer of HfO₂, less this stack's.", "check_against_measurements": "This method missed its check: for six elements, differences between mean shifts were 0.32 V off, where 0.25 was allowed and predicting no change gives 0.44. That supports a large change's direction, and not its size. The other quantities are unchecked. Measured with Al alone, in other stacks: +40 mV for each 10¹⁴/cm² (Suarez-Segovia et al., IEEE Electron Device Letters), and +0.12 V for 0.56 nm of its oxide (Zheng et al., IEEE Transactions on Electron Devices, 2022). No measured shift was compared for Sn.", "limits": "There is no silicon channel, gate metal or fixed charge, and the layer was put at the interface by hand. The potentials have no explicit long-range electrostatics. PET-MAD's energies favour large dipoles more than r²SCAN's do, so it probably exaggerates differences between layers. The slab's free faces can set its gap. The melt's height is fixed by an assumed volume for each oxide, which the added thickness mostly repeats.", "note": "This is one small glass. Its step scatters from glass to glass by 0.6 to 1.2 V, depending on the layer, so only the mean of many is a prediction. A state's shares are as the DFT code divides it among the atoms, and another division would give other shares.", "zero_of_the_shifts": "The blank only adds HfO₂ to HfO₂, which should shift nothing, yet its vacuum step lies 0.26 ± 0.05 V from that of the stack with no layer, for an unknown cause. So the zero of these shifts is unsure by about that much, and those from the blank were mostly more negative than the measured ones.", "threshold_shift_of_all_cells_V": {"mean": 0.034, "standard_error": 0.079, "cells": 118, "mean_from_the_stack_with_no_layer": 0.298}, "r2SCAN": {"vacuum_step_hafnia_less_silica_eV": -1.703, "slab_gap_eV": 2.528, "highest_filled_state_shares": {"O": 0.96, "Si": 0.01, "Hf": 0.02, "Al": 0.01, "Sn": 0.0}, "lowest_empty_state_shares": {"O": 0.57, "Si": 0.02, "Hf": 0.02, "Al": 0.0, "Sn": 0.39}, "threshold_shift_V": 0.084, "largest_force_left_eV_per_angstrom": 0.083, "dopants": {"Al": {"effective_coordination_number": 4.09, "oxygen_bond_angstrom": 1.785, "share_of_its_oxygens_on_Si": 0.33, "share_of_its_oxygens_on_Hf": 0.4}, "Sn": {"effective_coordination_number": 4.65, "oxygen_bond_angstrom": 2.021, "share_of_its_oxygens_on_Si": 0.39, "share_of_its_oxygens_on_Hf": 0.44}}, "Si_O_Si_bridges": 42, "oxygens_on_one_Si": 12, "O_O_bonds": 0}, "structure_from_the_learned_potentials": {"cell_angstrom": [10.5, 10.5, 29.0], "elements": "O O O O O O Si Si O Si Si O Si Si O O O Si O O O O O Si O Si O O O O O O Si O O Si Si Si O Si O O O O Si O O O Si O O Si Si Si O Si O O O Si O Si O O O Si O O O Si O O O Hf O Hf O O Hf O O O O O Hf Hf O O O O O O Hf O Hf O O O O Hf O O O O O O Hf Hf Hf Hf O O Hf O O O Hf Hf O O O Hf O O O Hf Hf Hf O Hf O O O Hf Hf O O Hf O O O O O Hf O Al O O Sn Al O O Sn O Al O O Sn O O O O Al Sn O O", "tags": "0100101101011100000011111000011001011101100101010000111000100011111111112112211222121222121121121111222111121211222221222121222221211211121121111111111111111111111111", "positions_angstrom": [[6.141, 8.973, 7.4], [1.104, 4.785, 10.917], [9.391, 1.949, 9.16], [10.166, 5.298, 6.354], [0.792, 7.537, 9.91], [6.963, 2.756, 8.512], [8.35, 3.208, 9.33], [2.41, 1.08, 12.545], [1.742, 6.793, 5.582], [4.308, 10.483, 10.401], [8.683, 5.002, 6.96], [8.895, 0.494, 11.275], [6.194, 6.364, 12.442], [5.307, 1.249, 13.763], [5.403, 3.307, 6.554], [3.148, 7.397, 7.758], [1.824, 9.548, 8.083], [3.17, 6.574, 6.354], [3.683, 3.306, 8.532], [4.172, 9.455, 9.149], [5.562, 9.961, 11.288], [6.924, 7.705, 16.515], [9.791, 6.298, 11.831], [4.258, 2.951, 10.009], [3.922, 8.398, 12.321], [0.199, 6.823, 6.104], [8.494, 9.266, 6.676], [4.538, 7.1, 5.625], [6.724, 8.22, 5.104], [4.777, 1.442, 9.913], [6.432, 7.909, 12.921], [7.877, 6.436, 6.738], [0.592, 8.653, 8.67], [3.094, 3.169, 11.054], [10.077, 9.801, 9.153], [9.034, 0.428, 9.663], [0.712, 6.403, 11.115], [6.598, 1.645, 16.294], [7.638, 0.006, 8.914], [5.366, 9.084, 12.638], [5.314, 1.83, 15.279], [3.407, 5.007, 6.605], [8.854, 4.558, 8.533], [3.834, 6.378, 10.34], [5.357, 8.448, 6.043], [7.179, 5.33, 13.084], [4.016, 9.436, 6.385], [6.588, 1.792, 12.953], [8.147, 7.855, 5.894], [7.968, 3.675, 6.274], [6.979, 1.038, 6.566], [7.304, 10.127, 7.387], [1.869, 3.742, 11.912], [5.235, 5.571, 10.02], [7.868, 2.482, 15.816], [4.506, 4.257, 7.521], [0.11, 7.644, 7.506], [5.345, 5.358, 8.434], [5.323, 10.116, 13.867], [3.329, 9.028, 7.833], [9.567, 7.525, 5.126], [6.842, 2.643, 6.902], [8.224, 3.41, 10.926], [1.665, 0.256, 13.741], [2.896, 0.217, 11.239], [0.176, 10.424, 14.422], [5.345, 4.029, 10.527], [3.808, 1.652, 13.213], [6.376, 6.398, 10.796], [3.52, 6.908, 11.859], [4.367, 6.336, 15.412], [1.26, 2.235, 12.242], [10.381, 3.636, 23.894], [3.366, 9.062, 18.667], [3.389, 7.777, 20.138], [10.379, 10.327, 22.368], [5.129, 9.208, 22.081], [6.974, 7.732, 19.436], [5.065, 6.466, 19.741], [5.128, 6.486, 21.882], [5.13, 3.957, 22.072], [6.877, 3.637, 23.891], [3.62, 2.605, 20.056], [8.629, 9.212, 22.076], [5.198, 1.329, 19.622], [6.879, 5.075, 22.362], [10.382, 6.443, 23.834], [10.377, 1.193, 23.845], [4.991, 4.787, 18.526], [1.628, 9.207, 22.077], [10.381, 5.436, 20.307], [3.212, 5.312, 20.176], [1.628, 7.734, 23.465], [6.939, 0.092, 16.456], [3.105, 3.919, 18.536], [8.63, 3.962, 22.08], [1.446, 6.767, 15.015], [3.163, 1.859, 17.902], [4.756, 7.495, 17.975], [6.849, 9.228, 17.892], [5.137, 1.236, 21.884], [8.629, 6.489, 21.879], [3.376, 8.883, 23.896], [6.858, 0.03, 20.171], [3.472, 0.009, 20.249], [6.793, 2.567, 20.046], [7.019, 3.983, 18.54], [1.629, 2.488, 23.47], [8.682, 6.707, 19.858], [5.128, 7.736, 23.468], [8.85, 2.838, 18.593], [8.751, 10.034, 18.352], [10.381, 5.073, 22.362], [3.38, 6.44, 23.838], [1.634, 6.484, 21.88], [10.377, 8.884, 23.892], [3.379, 10.321, 22.367], [0.098, 9.172, 17.76], [6.878, 6.443, 23.836], [6.879, 8.885, 23.894], [8.63, 1.242, 21.884], [1.835, 1.288, 19.765], [1.631, 3.955, 22.076], [0.475, 10.262, 16.023], [3.38, 3.634, 23.893], [3.38, 5.073, 22.363], [8.628, 7.739, 23.464], [5.131, 2.489, 23.466], [3.382, 1.192, 23.837], [8.53, 1.155, 19.741], [1.625, 1.235, 21.887], [5.078, 10.144, 18.298], [1.686, 10.312, 18.409], [6.879, 10.327, 22.369], [8.409, 6.189, 16.262], [10.399, 0.526, 20.25], [6.692, 5.184, 16.738], [8.63, 2.489, 23.471], [9.653, 1.209, 14.128], [1.145, 3.015, 19.119], [6.884, 1.194, 23.845], [6.064, 2.254, 17.744], [1.486, 5.266, 18.13], [1.507, 6.63, 19.67], [1.799, 7.903, 18.036], [10.455, 7.554, 14.792], [9.154, 6.413, 14.407], [4.593, 5.982, 12.709], [10.389, 3.969, 17.873], [9.469, 2.846, 15.192], [10.208, 9.002, 13.879], [2.25, 4.329, 13.37], [2.35, 1.896, 16.044], [0.434, 2.54, 16.318], [5.517, 6.554, 16.626], [6.904, 5.296, 20.204], [10.23, 7.918, 19.496], [8.484, 2.058, 12.431], [9.551, 4.487, 16.098], [2.917, 3.903, 16.31], [1.941, 6.852, 12.12], [9.788, 7.738, 16.526], [8.914, 5.346, 13.01], [2.762, 5.398, 14.956], [8.76, 5.472, 18.255], [9.274, 3.625, 13.501]]}, "structure_after_r2SCAN": {"cell_angstrom": [10.5, 10.5, 29.0], "elements": "O O O O O O Si Si O Si Si O Si Si O O O Si O O O O O Si O Si O O O O O O Si O O Si Si Si O Si O O O O Si O O O Si O O Si Si Si O Si O O O Si O Si O O O Si O O O Si O O O Hf O Hf O O Hf O O O O O Hf Hf O O O O O O Hf O Hf O O O O Hf O O O O O O Hf Hf Hf Hf O O Hf O O O Hf Hf O O O Hf O O O Hf Hf Hf O Hf O O O Hf Hf O O Hf O O O O O Hf O Al O O Sn Al O O Sn O Al O O Sn O O O O Al Sn O O", "tags": "0100101101011100000011111000011001011101100101010000111000100011111111112112211222121222121121121111222111121211222221222121222221211211121121111111111111111111111111", "positions_angstrom": [[6.141, 8.973, 7.4], [1.015, 4.744, 10.778], [9.391, 1.949, 9.16], [10.166, 5.298, 6.354], [0.778, 7.537, 9.891], [6.963, 2.756, 8.512], [8.348, 3.206, 9.31], [2.482, 1.232, 12.501], [1.742, 6.793, 5.582], [4.295, 10.462, 10.408], [8.683, 5.002, 6.96], [8.919, 0.474, 11.264], [6.084, 6.342, 12.513], [5.306, 1.263, 13.704], [5.403, 3.307, 6.554], [3.148, 7.397, 7.758], [1.824, 9.548, 8.083], [3.17, 6.574, 6.354], [3.683, 3.306, 8.532], [4.172, 9.455, 9.149], [5.521, 9.885, 11.295], [6.996, 7.619, 16.39], [9.681, 6.231, 11.684], [4.236, 2.932, 10.0], [3.797, 8.351, 12.297], [0.199, 6.823, 6.104], [8.494, 9.266, 6.676], [4.538, 7.1, 5.625], [6.724, 8.22, 5.104], [4.768, 1.427, 9.95], [6.274, 7.885, 13.018], [7.877, 6.436, 6.738], [0.592, 8.653, 8.67], [3.016, 3.105, 10.996], [10.077, 9.801, 9.153], [9.036, 0.422, 9.647], [0.626, 6.358, 11.024], [6.629, 1.585, 16.209], [7.638, 0.006, 8.914], [5.227, 9.05, 12.648], [5.345, 1.805, 15.222], [3.407, 5.007, 6.605], [8.854, 4.558, 8.533], [3.764, 6.322, 10.336], [5.357, 8.448, 6.043], [7.134, 5.379, 13.183], [4.016, 9.436, 6.385], [6.626, 1.692, 12.908], [8.147, 7.855, 5.894], [7.968, 3.675, 6.274], [6.979, 1.038, 6.566], [7.304, 10.127, 7.387], [1.757, 3.713, 11.783], [5.189, 5.555, 10.025], [7.874, 2.498, 15.801], [4.506, 4.257, 7.521], [0.11, 7.644, 7.506], [5.345, 5.358, 8.434], [5.121, 10.137, 13.828], [3.329, 9.028, 7.833], [9.567, 7.525, 5.126], [6.842, 2.643, 6.902], [8.187, 3.41, 10.906], [1.829, 0.626, 13.968], [2.9, 0.203, 11.306], [0.27, 10.493, 14.41], [5.292, 4.018, 10.552], [3.882, 1.821, 13.107], [6.287, 6.378, 10.873], [3.41, 6.855, 11.839], [4.462, 5.99, 15.407], [1.176, 2.189, 12.128], [10.51, 3.504, 23.761], [3.498, 8.933, 18.578], [3.527, 7.652, 20.049], [10.508, 10.195, 22.235], [5.259, 9.076, 21.948], [7.104, 7.626, 19.268], [5.161, 6.328, 19.612], [5.258, 6.354, 21.749], [5.259, 3.825, 21.939], [7.007, 3.505, 23.758], [3.745, 2.464, 19.787], [8.758, 9.08, 21.943], [5.352, 1.192, 19.543], [7.008, 4.943, 22.229], [10.511, 6.311, 23.701], [10.506, 1.061, 23.712], [5.096, 4.698, 18.324], [1.758, 9.075, 21.944], [10.515, 5.286, 20.137], [3.335, 5.163, 20.003], [1.758, 7.602, 23.332], [7.018, 0.036, 16.313], [3.251, 3.752, 18.274], [8.759, 3.83, 21.946], [1.64, 6.724, 14.928], [3.223, 1.648, 17.606], [4.847, 7.369, 17.864], [6.966, 9.154, 17.748], [5.266, 1.104, 21.751], [8.758, 6.357, 21.746], [3.506, 8.751, 23.763], [7.014, -0.095, 20.046], [3.59, -0.104, 20.122], [6.932, 2.451, 19.932], [7.139, 3.871, 18.397], [1.758, 2.356, 23.337], [8.776, 6.613, 19.75], [5.258, 7.604, 23.335], [8.976, 2.79, 18.51], [8.857, 9.956, 18.213], [10.511, 4.941, 22.229], [3.509, 6.308, 23.704], [1.763, 6.352, 21.746], [10.507, 8.752, 23.76], [3.508, 10.189, 22.234], [0.208, 9.053, 17.795], [7.008, 6.311, 23.704], [7.009, 8.753, 23.761], [8.76, 1.109, 21.752], [1.957, 1.177, 19.648], [1.76, 3.822, 21.942], [0.714, 10.376, 16.003], [3.51, 3.502, 23.76], [3.51, 4.941, 22.23], [8.758, 7.607, 23.331], [5.26, 2.357, 23.334], [3.511, 1.06, 23.704], [8.656, 1.068, 19.626], [1.755, 1.102, 21.754], [5.207, 10.026, 18.204], [1.812, 10.189, 18.305], [7.009, 10.195, 22.236], [8.54, 6.193, 16.144], [10.525, 0.403, 20.093], [6.879, 5.108, 16.641], [8.759, 2.357, 23.338], [9.675, 1.177, 14.093], [1.285, 2.87, 18.886], [7.013, 1.062, 23.712], [6.1, 2.154, 17.673], [1.659, 5.145, 17.948], [1.666, 6.462, 19.56], [1.906, 7.777, 17.984], [10.654, 7.521, 14.688], [9.31, 6.431, 14.285], [4.468, 5.94, 12.737], [10.483, 3.956, 17.793], [9.441, 2.865, 15.125], [10.536, 9.042, 13.837], [2.108, 4.29, 13.243], [2.081, 1.626, 16.026], [0.327, 2.454, 16.249], [5.624, 6.387, 16.559], [7.02, 5.179, 20.047], [10.334, 7.826, 19.428], [8.482, 2.042, 12.363], [9.675, 4.49, 15.982], [2.837, 3.605, 16.051], [1.829, 6.772, 12.075], [9.948, 7.766, 16.396], [8.865, 5.342, 12.941], [2.814, 5.222, 14.831], [8.919, 5.443, 18.119], [9.223, 3.61, 13.442]]}, "run_times": ["melt and quench of 2 cells with the learned potential PET-MAD, 64 runs (166 atoms): 2,218 to 4,771 s each on 4 vCPUs (AMD EPYC, Intel Xeon).", "r²SCAN relaxation, 128 runs (166 atoms): 93 to 1,556 s each on 16 vCPUs (AMD EPYC, Intel Xeon).", "HSE06 single point, 4 runs (166 atoms): 420 to 564 s each on 16 vCPUs (AMD EPYC)."]}